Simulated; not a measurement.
{"formula": "Si0.933W0.067C", "space_group": "F-43m", "property": "random alloy", "of": {"alloy": "Si1-xWxC", "x": 0.067}, "method": {"name": "r²SCAN on a special quasirandom cell of 60 atoms, at 0 K and without the entropy of mixing; the gap is HSE06's without spin–orbit coupling, from that cell's highest filled level to its lowest empty one", "program": "The DFT code, and icet 4.0 for the arrangement"}, "notes": ["The gap is that of one small arrangement, whose outermost levels may lie on a few atoms, so it can differ in a larger cell.", "In our tests two codes' mixing energies differed by up to 1.3 meV per atom, which here would be 0.04 eV in the interaction parameter.", "The cell holds only 2 W atoms, so it is a rough stand-in for a random alloy.", "The distances are means over each shared site's 4 nearest atoms.", "Our list of phases has no other structure of this formula, so none was compared."], "caution": "Some of these results are doubtful; see the notes after them.", "values": {"band_gap_eV": 0.79, "mixing_energy_meV_per_atom": 70.6, "interaction_parameter_eV_per_shared_site": 2.27, "formation_energy_eV_per_atom": -0.175, "net_spin_moment_μB_per_atom": 0.0, "density_g_per_cm3": 3.97, "volume_Å3_per_atom": 10.55, "volume_above_vegards_law_percent": 0.6, "mean_nearest_neighbour_distances_Å": {"Si–C": 1.89, "W–C": 2.06}}, "structure": {"cell": {"a": 4.386}, "sites": [[{"Si": 0.933, "W": 0.067}, "4a", 0, 0, 0], ["C", "4c", 0.25, 0.25, 0.25]], "relaxed_in": "r²SCAN", "starting_structure": "one between the relaxed SiC and WC, both begun in the structure of SiC, which is a measured one from the Crystallography Open Database"}, "ground_state": {"method": "r²SCAN", "program": "dft", "energy_above_hull_meV_per_atom": 117}, "notes_on_the_results": {"notes": ["By a learned potential, WC would distort in this structure and gain 58 meV per atom. Its energy and volume leave that out, while the alloy's cell was free to distort, so the mixing energy may be too low, and the departure from Vegard's law may be the distortion's.", "Among measured and predicted phases the hull is of SiC (P6_3mc) and WC (P-6m2), and lies 46 meV per atom below the end members in this structure, from which the mixing energy is taken.", "Neither end member was found to have moments, and the cell was started with parallel spins on W. Another cell, which was started without spin, gave a mixing energy of 70.6 meV per atom, at x = 0.0667. No other start was tried, so a lower state may exist.", "The cell ended with next to no moment.", "The structure is the supercell's average, in SiC's symmetry, and the atoms lie up to 0.32 Å from its sites. A learned potential took the relaxation's first steps, and DFT finished it.", "The formation energy is relative to diamond Si, bcc W and graphite."], "on_the_method": {"known_error": "In our tests on 27 semiconductors to which it gave under 1 eV, HSE06 missed the measured gap by 0.2 eV on average."}}, "run_times": {"this_property": ["r²SCAN single point, 11 runs: from 4 s (2 atoms, 7×7×7 k-mesh, spin-polarised) to 9 s (4 atoms, 1,372 k-points, spin-polarised, light settings) on 4 vCPUs, summing to 64 s.", "r²SCAN single point, 2 runs (60 atoms, 378 k-points): 3.4 to 3.9 min each on 16 vCPUs (AMD EPYC).", "r²SCAN relaxation, 6 runs (2 atoms): from 5 s (432 k-points, 4 steps) to 10 s (6×6×6 k-mesh, spin-polarised, 8 steps) on 4 vCPUs, summing to 47 s.", "r²SCAN relaxation, 3 runs (60 atoms, 80 k-points, 6 steps): from 99 s to 3.0 min (spin-polarised) on 16 vCPUs (AMD EPYC), summing to 7.5 min.", "r²SCAN single point with band energies, 5 runs (2 atoms): from 3 s (432 k-points, bands at 4 k-points) to 6 s (432 k-points, bands at 23 k-points) on 4 vCPUs, summing to 24 s.", "r²SCAN single point with band energies, 3 runs (60 atoms, 48 k-points): from 42 s (bands at 15 k-points) to 2.4 min (bands at 155 k-points) on 16 vCPUs (AMD EPYC), summing to 4.0 min.", "The learned potential PET-MAD, first guess at the structure, which DFT may not use (2 atoms): 10 s on 4 vCPUs (Intel Xeon).", "The learned potential PET-OMat, relaxations of the shaken end members, with the choice of their supercell (60 atoms): 32 s on 4 vCPUs (Intel Xeon).", "icet and the learned potential PET-OMat, search for a special quasirandom structure, and its relaxation to start DFT from (60 atoms): 19 s on 4 vCPUs (Intel Xeon).", "HSE06 single point with band energies (60 atoms, 18 k-points, bands at 6 k-points): 85 s on 32 vCPUs (AMD EPYC).", "Together these used 6.0 vCPU-hours.", "Its runs, timed or not, include those on its pure end members."]}}